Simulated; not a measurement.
{"formula": "Sc2MgMo", "space_group": "Pmmm", "property": "plasma frequency and Fermi velocity", "method": {"name": "r²SCAN", "program": "The DFT code and BoltzTraP2 26.3.1", "known_error": "In our tests on 28 metals, its plasma frequencies missed the measured ones by 13% in the median and were mostly too high, most of all in the magnets Fe and FeSn, at 1.7 and 2.6 times the measured."}, "notes": ["BoltzTraP2 interpolated the bands from 3600 irreducible k-points. The sums over the Fermi surface are at 300 K, without spin–orbit coupling. The plasma frequency is Drude's, unscreened. All electrons are taken to have one mean free path λ, which isn't calculated. Correlations that make electrons heavier are left out.", "These are the figures of the magnetic order that is given, and can change much with that order.", "The remaining notes are on the crystal's structure and ground state.", "r²SCAN can give a metal moments that are too large, or that the real one lacks, and can choose the wrong order."], "caution": "The crystal's structure or ground state is in some doubt; see the notes after the results.", "values": {"plasma_frequency_eV": 3.72, "rms_fermi_velocity_1e5_m_per_s": 3.25, "resistivity_times_mean_free_path_1e-16_ohm_m2": 12.5, "lowest_plasma_frequency_eV": 3.39, "highest_plasma_frequency_eV": 4.04, "resistivity_times_mean_free_path_along_best_axis_1e-16_ohm_m2": 10.9, "resistivity_times_mean_free_path_along_worst_axis_1e-16_ohm_m2": 14.0}, "structure": {"cell": {"a": 3.32, "b": 3.389, "c": 7.554}, "sites": [["Sc", "2q", 0, 0, 0.291], ["Mg", "1f", 0.5, 0.5, 0], ["Mo", "1h", 0.5, 0.5, 0.5]], "relaxed_in": "r²SCAN", "starting_structure": "a calculated one from the Alexandria database"}, "ground_state": {"method": "r²SCAN", "program": "dft", "energy_above_hull_meV_per_atom": 114, "magnetic_order": "antiferromagnetic"}, "notes_on_the_results": {"notes": ["The plasma frequency is 4.04 eV along a, 3.70 along b and 3.39 along c, with a root mean square of 3.72. On their own k-mesh, these sums have 1.07 states per eV and atom at the Fermi level.", "The resistivity times λ is 10.9 × 10⁻¹⁶ Ω m² along a, 13.0 along b and 14.0 along c, with a harmonic mean of 12.5.", "The remaining notes are on the crystal's structure and ground state.", "The crystal's structure is within 0.1 Å of space group P4/mmm.", "Against the structure on which the magnetic orders were first compared, the lowest one's relaxation strains the crystal by up to 2.6%."]}, "run_times": {"this_property": ["r²SCAN single point with band energies, 13 runs (8 atoms, 1,360 k-points, spin-polarised): from 17 s (bands at 90 k-points) to 58 s (bands at 525 k-points) on 16 vCPUs, summing to 7.1 min.", "BoltzTraP2, band interpolation and Boltzmann transport, 4 runs (8 atoms, 18 bands): from 4 s (90 irreducible k-points) to 15 s (1,421 irreducible k-points) on 4 vCPUs (Intel Xeon), summing to 30 s.", "BoltzTraP2, band interpolation and Boltzmann transport (8 atoms, 18 bands, 3,600 irreducible k-points): 42 s on 32 vCPUs (AMD EPYC).", "Together these used 2.3 vCPU-hours."]}}